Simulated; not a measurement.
{"formula": "Cs2CeNp3O12", "space_group": "R-3m", "property": "band gap", "method": {"name": "HSE06, without phonons or spin–orbit coupling", "program": "dft", "known_error": "We have no test on such magnets, and in our tests on four magnetic dioxides of actinides HSE06 missed the measured gap by 0.3 eV on average."}, "notes": ["The least direct gap is taken within one spin.", "HSE06's band edges were sought on its k-mesh, at points where the ground state's bands lie at or near their edges, and where its own levels pointed to a narrower gap. So a place that symmetry doesn't fix is usually taken from those bands, and is only rough.", "Spin–orbit coupling, which is left out, splits a partly filled f shell, and may change this gap markedly.", "Coordinates of k are in the reciprocal axes of the conventional cell.", "The remaining notes are on the crystal's structure and ground state.", "A partly filled 5f shell has several states in r²SCAN, and a calculation can end in one that is up to 0.1 eV per atom above the lowest, with another gap and another ranking of the magnetic orders.", "The ground state's moments on neptunium are the spins alone, without the orbital moments that spin–orbit coupling brings. The real moments on neptunium, and their order, may be quite different, or they may vanish.", "r²SCAN puts the filled 5f levels of neptunium too high and the empty ones too low, so the real gap may be much wider than r²SCAN's, as it was by 1.5 to 2 eV in our tests of three dioxides.", "r²SCAN can choose the wrong magnetic order, or give one to a crystal that really has none."], "caution": "The crystal's structure or ground state is in some doubt; see the notes after the results.", "structure": {"cell": {"a": 7.922, "c": 19.052}, "sites": [["Cs", "6c", 0, 0, 0.3797], ["Ce", "3a", 0, 0, 0], ["Np", "9d", 0.5, 0, 0.5], ["O", "18h", 0.1269, 0.8731, 0.1842], ["O", "18h", 0.1362, 0.8638, 0.935]], "relaxed_in": "r²SCAN", "starting_structure": "a calculated one from the Alexandria database"}, "values": {"band_gap_eV": 3.35, "gap_type": "indirect", "valence_top_at": "near k = (0.33, 0.33, 0)", "conduction_bottom_at": "Γ", "least_direct_gap_eV": 3.51, "least_direct_gap_at": "zone-boundary point k = (0.5, 0, 0.5)", "band_gap_with_spin_orbit_eV": null}, "ground_state": {"method": "r²SCAN", "program": "dft", "energy_above_hull_meV_per_atom": 3, "band_gap_eV": 1.45, "band_gap_with_spin_orbit_eV": 1.25, "magnetic_order": "ferrimagnetic", "kind_of_order_is_decided_in_this_method": false}, "notes_on_the_results": {"notes": ["Both edges belong to the majority spin.", "HSE06 with spin–orbit coupling isn't set up here for magnets. The change that the coupling makes in r²SCAN would leave a gap of 3.15 eV, but what it does to this partly filled shell there needn't hold in HSE06.", "The remaining notes are on the crystal's structure and ground state.", "The magnetic order is undecided, since the lowest states are too close to rank with confidence."]}, "run_times": {"this_property": ["HSE06 single point with band energies, 2 runs (18 atoms, 3×3×3 k-mesh, bands at 5 k-points, spin-polarised): 3.5 to 5.3 min each on 16 vCPUs.", "PBEsol+U single point, 2 runs (18 atoms, 2×2×2 k-mesh, spin-polarised): 44 s each on 4 vCPUs (Intel Xeon).", "PBEsol+U search for the lowest filling of the orbitals (18 atoms, 2×2×2 k-mesh, spin-polarised, light settings): 70 s on 4 vCPUs (Intel Xeon).", "Together these used 2.5 vCPU-hours."]}}